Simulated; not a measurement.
{"step": "Co(iPr-amd)2* → Co(CH3CH(CH3)NC(CH2)NCH(CH3)CH3)(iPr-amd)* + H*", "abbreviations": {"iPr-amd": "N,N'-diisopropylacetamidinate, C8H17N2"}, "face": "CoSi₂(111)", "about": "Part of a network of reactions for the thermal atomic layer deposition of CoSi2 on itself. The slab was cut from the crystal at rev-vdW-DF2's lattice (a = 5.349 Å), and is 10.7 Å thick, with its lowest 50% of atoms held and Si outermost. In rev-vdW-DF2 it had the lowest surface energy of 18 endings of 9 low-index faces that aren't polar, each in its smallest cell, at chemical potentials midway between those of the film's equilibria with its two neighbouring solids. In rev-vdW-DF2's tests of this slab with Cl, CO and an adatom, a finer k-mesh than the energies' moved an energy of adsorption by up to 0.02 eV (1.6%), a wider cell (where the site was the same) by 0.01 eV (1.2%), and more held layers by 0.09 eV (7.5%), where the percentages are of those energies' mean size.", "method": "Plane-wave PAW DFT in our DFT code. rev-vdW-DF2 made the structures and vibrations, from starts that learned potentials proposed, and r²SCAN+rVV10, optB88-vdW and RPBE are single points on those structures. optB88-vdW is close kin to rev-vdW-DF2, so their agreement shows little, and RPBE has no dispersion, so it binds large fragments too weakly. A star marks what is adsorbed. Each fragment is alone in its cell on a clean face, where a film that grows is crowded and rough. Energies are electronic, with no zero-point energy unless they say so. The slab is Co48Si96, with its lowest 72 atoms held, in a cell of 1.49 nm² by 30 Å, with a dipole correction. Its k-mesh is 2×2 shifted for structures and 3×3 shifted for energies, which are extrapolated from a Gaussian smearing of 0.2 eV. Each energy had a search for lower electronic states. rev-vdW-DF2's also tested for a magnet, and the other methods have spin only where it found one. Wavenumbers are with the slab held still, so by the reduced mass the stretch of a bond to one of its atoms is too low, by up to about half where that atom is much the lighter. Reactants and products are each at their lowest found, and apart, from runs that aren't among those timed here. For a metal complex that any cycle doses, a whole silane, H2, O2, O3 and N2O, that is only among the forms in which it lands from the gas. Free molecules and solids were relaxed in rev-vdW-DF2 too, in cells and meshes of their own, and each method has one cutoff for them and the slab. Atoms count as bonded within 1.22 times the sum of their covalent radii plus 0.1 Å, and hollows of different stacking aren't told apart.", "search": "The learned potential PET-MAD began 18 scans and 40 guesses with the bonds half made, and refined the lowest, which it also tried at 24 other places. Another learned potential climbed from 32 copies of the lowest tops. A second search began from a low pose of Co(iPr-amd)2* that DFT had relaxed. DFT tried 4 of the lowest paths, and a lower one may exist. Moves between sites and conformers are taken to be faster than the step. One calculator jumped between all these structures, which is the likely cause of any warning on its trajectory's energy.", "known_errors": ["Against 15 barriers of small molecules on Ru, Rh, Ir and NiAl, derived from measurements (three are those of functionals that match molecular beams, one of them RPBE), the mean absolute error was 0.41 eV (46% of the mean size) in rev-vdW-DF2, 0.50 (55%) in r²SCAN+rVV10, 0.35 (39%) in optB88-vdW and 0.16 (18%) in RPBE. On average rev-vdW-DF2 put the 7 from the gas 0.56 eV (77%) too low, the 5 splittings on the surface 0.29 eV (31%) too low and the 3 recombinations 0.28 eV (22%) too high. In rev-vdW-DF2, 29 differences between them of over 0.2 eV (0.87 on average) were 58% off, and 86% had the right sign. So rev-vdW-DF2 missed our pass mark (0.2 eV and 25%, with differences under 50% off and 85% right in sign). RPBE met it. Trends between faces are barely tested. No measured case had a halogen, a precursor or a large ligand, or was on Mo or a silicide.", "In all 26 whole reactions that were checked against tabulated enthalpies (of metal halides, carbonyls and RuO₄), all four methods put the way from the gaseous precursor to the film too far uphill, by a mean 1.6 to 1.9 eV a molecule (47% to 57% of the mean size). Their spread doesn't show this error, and how it's shared among the steps is unknown.", "A random 162 steps were searched again on PET-MAD alone, about three times as hard and from another seed. In rev-vdW-DF2 its top was over 0.1 eV lower (about 14% of a typical barrier) in 24, and that much higher in 11. Only 10 of the lower ones were converged saddles that lead to the products, and those were at most 0.5 eV lower.", "As a test of the program alone, VASP made r²SCAN+rVV10 single points on the same structures for 1099 steps of smaller fragments without spin. Its barriers differed from our DFT code's by a mean 0.004 eV (0.6% of their mean size), and by at most 0.03."], "outcome": "The top is a saddle that was converged on DFT's forces, with a negative curvature along its mode. DFT relaxations from its two sides gave the structures before and after it. Those could stop at 0.05 eV/Å, so either may be a shelf and no true minimum.", "reaction_energy_eV": {"rev-vdW-DF2": -0.43, "r²SCAN+rVV10": -0.69, "optB88-vdW": -0.28, "RPBE": -0.02, "range": "0.67 eV, 189% of their mean size (0.41 eV without RPBE)", "signs": "too near zero to tell"}, "in_rev-vdW-DF2": {"apart": {"Co(iPr-amd)2*": "Co to 1 Co and 1 Si; N to 1 Si (×2)", "Co(CH3CH(CH3)NC(CH2)NCH(CH3)CH3)(iPr-amd)*": "Co to 1 Co and 2 Si; C to 1 Si; N to 1 Co and 1 Si; N to 1 Si", "H*": "H to 1 Co and 1 Si"}, "along_the_path": {"before": {"eV_against_the_top_on_the_structures_mesh": -0.85, "parting_C2–H4_Å": 1.1, "bonded": "Co to 1 Co and 1 Si; N to 1 Si (×2)"}, "top": {"eV_against_the_top_on_the_structures_mesh": 0.0, "parting_C2–H4_Å": 1.6, "bonded": "Co to 1 Co and 1 Si; H to 1 Co and 1 Si; N to 1 Si (×2)"}, "after": {"eV_against_the_top_on_the_structures_mesh": -0.89, "parting_C2–H4_Å": 2.58, "bonded": "Co to 1 Co and 1 Si; C to 1 Si; H to 1 Co and 1 Si; N to 1 Si (×2)"}}, "at_the_top": {"bonds_to_the_slab_Å": {"Co1–Si(s)": [2.32], "Co1–Co(s)": [2.5], "H4–Co(s)": [1.72], "H4–Si(s)": [1.88], "N7–Si(s)": [1.86], "N34–Si(s)": [1.86]}, "own_bonds_Å": {"C2–C6": 1.41, "C6–N7": 1.42, "N7–C8": 1.51, "C8–C10": 1.54, "C8–C14": 1.53, "Co1–N18": 1.9, "C6–N18": 1.36, "N18–C19": 1.49, "C19–C21": 1.54, "C19–C25": 1.52, "C29–C33": 1.5, "Co1–N34": 2.13, "C33–N34": 1.44, "N34–C35": 1.51, "C35–C37": 1.53, "C35–C41": 1.53, "Co1–N45": 2.11, "C33–N45": 1.29, "N45–C46": 1.48, "C46–C48": 1.53, "C46–C52": 1.53}, "bader_charge_e": -1.14, "bader_charges_e": {"Co1": 0.6, "C2": -0.09, "C6": 0.79, "N7": -1.33, "C8": 0.31, "C10": 0.02, "C14": 0.01, "N18": -1.03, "C19": 0.32, "C21": 0.02, "C25": 0.02, "C29": 0.01, "C33": 0.96, "N34": -1.32, "C35": 0.3, "C37": 0.01, "C41": 0.01, "N45": -1.14, "C46": 0.34, "C48": 0.03, "C52": 0.01}, "work_function_eV": {"clean": 5.15, "with_it": 3.65}, "d_band_centre_of_the_bonded_atoms_when_clean_eV": -1.25, "moment_of_the_cell_μB": 1.42, "largest_move_of_a_slab_atom_Å": 0.29}}, "notes": ["Whatever has over nine atoms other than H is in a wider cell than the rest. Each energy is taken against its own cell's clean slab.", "In RPBE the reactant lies above the free molecule at this structure, so that method's rates here mean little."], "doubts": ["Some of these results are doubtful; see the notes after them."], "notes_on_the_results": {"doubts": ["Each method takes the free molecule at its own lowest spin, with 1 unpaired electron in rev-vdW-DF2, but 3 in r²SCAN+rVV10 and 3 in RPBE. On the surface they all began from rev-vdW-DF2's spin, so one that favours another may bind it too weakly, by up to several tenths of an eV."]}, "run_times": ["a search for a fragment's poses with the learned potential PET-MAD (199 atoms): 2,814 s on 16 vCPUs (AMD EPYC).", "a search for a step's saddles with the learned potential PET-MAD, 2 runs (199 atoms): 5,264 to 6,911 s each on 16 vCPUs (AMD EPYC, Intel Xeon).", "rev-vdW-DF2 search for a saddle and its ends in our DFT code, with the learned potential PET-MAD choosing the steps, 2 runs (199 atoms): 3,272 to 6,668 s each on 16 vCPUs (AMD EPYC, Intel Xeon).", "rev-vdW-DF2 relaxation of a slab in our DFT code (144 atoms): 66 s on 16 vCPUs (AMD EPYC).", "rev-vdW-DF2 single point on a slab in our DFT code, with a search for lower electronic states, 2 runs (144 atoms): 41 to 635 s each on 16 vCPUs (AMD EPYC).", "r²SCAN+rVV10 single point on a slab in our DFT code, with a search for lower electronic states (144 atoms): 256 s on 16 vCPUs (AMD EPYC).", "optB88-vdW single point on a slab in our DFT code, with a search for lower electronic states (144 atoms): 76 s on 16 vCPUs (AMD EPYC).", "RPBE single point on a slab in our DFT code, with a search for lower electronic states (144 atoms): 65 s on 16 vCPUs (AMD EPYC).", "searches for saddles and their ends with a learned potential, and not DFT (199 atoms): 17 s on one shared H100.", "rev-vdW-DF2 single point on a slab in our DFT code, with a search for lower electronic states (199 atoms): 725 s on 32 vCPUs (Intel Xeon).", "r²SCAN+rVV10 single point on a slab in our DFT code, with a search for lower electronic states (199 atoms): 562 s on 32 vCPUs (AMD EPYC).", "optB88-vdW single point on a slab in our DFT code, with a search for lower electronic states (199 atoms): 1,301 s on 32 vCPUs (Intel Xeon).", "RPBE single point on a slab in our DFT code, with a search for lower electronic states (199 atoms): 695 s on 32 vCPUs (Intel Xeon).", "rev-vdW-DF2 force constants of an adsorbate by finite differences in our DFT code, 10 runs (199 atoms): 1,526 to 4,872 s each on 16 vCPUs (AMD EPYC, Intel Xeon)."]}